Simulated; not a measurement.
{"formula": "Li4Pa3PuS8", "space_group": "R-3m", "property": "effective masses", "method": {"name": "r²SCAN without spin–orbit coupling or phonons, as the bare bands' conductivity masses, averaged over each edge's carriers at 300 K", "program": "The DFT code and BoltzTraP2 26.3.1", "known_error": "Our tests don't cover masses that fail their checks, or that are from a gap under 0.1 eV."}, "notes": ["Carrier masses, by BoltzTraP2 on the DFT code's bands in r²SCAN without spin–orbit coupling, whose gap is 0.06 eV. They are averaged over the carriers in all of a band edge's valleys at 300 K, with one relaxation time. The figures in these notes are only a guide, and aren't given as values.", "Values are capped at 50 mₑ. A heavier mass is only rough, and the interpolation's noise can make it far too light.", "The calculated cell is nearly 8 copies of a smaller one. That folds the bands, so the next band can be the same one, brought from another wavevector.", "In reality an actinide's 5f bands are much changed by spin–orbit coupling and by correlation, which are left out, so the figures for any edge that is made of them are only a rough guide.", "The remaining notes are on the crystal's structure and ground state.", "Few compounds of Pa have been made, so a missing competing phase is likelier than usual.", "A partly filled 5f shell has several states in r²SCAN, and a calculation can end in one that is up to 0.1 eV per atom above the lowest, with another gap and another ranking of the magnetic orders.", "The ground state's moments on protactinium and plutonium are the spins alone, without the orbital moments that spin–orbit coupling brings. The real moments on protactinium and plutonium, and their order, may be quite different, or they may vanish.", "r²SCAN puts the filled 5f levels of protactinium and plutonium too high and the empty ones too low, so the real gap may be much wider than r²SCAN's.", "r²SCAN can choose the wrong magnetic order, or give one to a crystal that really has none."], "caution": "Some of these results are doubtful; see the notes after them.", "values": {"electron_mass_mₑ": null, "hole_mass_mₑ": null}, "structure": {"cell": {"a": 7.753, "c": 19.128}, "sites": [["Li", "3a", 0, 0, 0], ["Li", "9e", 0.5, 0, 0], ["Pa", "9d", 0.5, 0, 0.5], ["Pu", "3b", 0, 0, 0.5], ["S", "6c", 0, 0, 0.2542], ["S", "18h", 0.164, 0.836, 0.0801]], "relaxed_in": "r²SCAN", "starting_structure": "a calculated one from the Alexandria database"}, "ground_state": {"method": "r²SCAN", "program": "dft", "energy_above_hull_meV_per_atom": 52, "magnetic_order": "antiferromagnetic"}, "notes_on_the_results": {"notes": ["Electrons: 2.50 mₑ in the ab plane and over 110 along c, with a harmonic mean of 3.71. Their density-of-states mass, with all bands and valleys, is 6.70 mₑ. At the edge's own wavevector, the next band of its spin lies 0.30 eV higher. Among the states within 0.1 eV of the edge, that vertical distance falls to zero.", "Holes: 1.17 mₑ in the ab plane and 21.6 along c, with a harmonic mean of 1.71. Their density-of-states mass, with all bands and valleys, is 4.12 mₑ. At the edge's own wavevector, the next band of its spin lies 0.29 eV lower. Among the states within 0.1 eV of the edge, that vertical distance falls to about 0.06 eV.", "With a gap under 0.1 eV the masses are unsure, since a slight error in the levels could close it, or change a light mass greatly."]}, "run_times": {"this_property": ["r²SCAN single point with band energies, 6 runs (32 atoms, 392 k-points, spin-polarised): from 4.1 min (bands at 16 k-points) to 25 min (bands at 320 k-points) on 16 vCPUs (Intel Xeon), summing to 53 min.", "BoltzTraP2, band interpolation and Boltzmann transport (32 atoms, 28 bands, 312 irreducible k-points): 6 s on 4 vCPUs (Intel Xeon).", "Together these used 14 vCPU-hours."]}}